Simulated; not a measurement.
{"formula": "NaAs4O6Br", "space_group": "Pnma", "property": "effective masses", "method": {"name": "r²SCAN+rVV10 without spin–orbit coupling or phonons, as the bare bands' conductivity masses, averaged over each edge's carriers at 300 K", "program": "The DFT code and BoltzTraP2 26.3.1", "known_error": "In our tests against HSE06 with spin–orbit coupling, r²SCAN's mean masses were 8% off for the electrons of 12 semiconductors and 13% off for the holes of nine, which were mostly too light."}, "notes": ["The layers lie in the bc plane.", "A carrier's mass is the harmonic mean over directions.", "The distance to the next band is the least at one k-point, among the states within 0.1 eV of the edge.", "Coordinates of k are in the reciprocal axes of the conventional cell.", "The remaining notes are on the crystal's structure and ground state.", "The gap in r²SCAN+rVV10 is typically 20 to 30% too narrow, by our tests."], "values": {"electron_mass_mₑ": 1.0, "electron_masses_by_direction_mₑ": {"along b": 0.53, "along a": 1.9, "along c": 2.0}, "electron_mass_within_layers_mₑ": 0.85, "electron_density_of_states_mass_mₑ": 1.7, "effective_density_of_conduction_states_at_300_K_per_cm3": 5.5e+19, "conduction_bottom_at": "near k = (0, 0, 0.33)", "distance_to_the_next_conduction_band_eV": 0.0, "hole_mass_mₑ": 1.8, "hole_masses_by_direction_mₑ": {"along b": 1.0, "along c": 1.9, "along a": 5.9}, "hole_mass_within_layers_mₑ": 1.3, "hole_density_of_states_mass_mₑ": 2.7, "effective_density_of_valence_states_at_300_K_per_cm3": 1.1e+20, "valence_top_at": "Γ", "distance_to_the_next_valence_band_eV": 0.0}, "structure": {"cell": {"a": 18.675, "b": 5.237, "c": 7.992}, "sites": [["Na", "4c", 0.0567, 0.25, 0.0942], ["As", "4c", 0.0449, 0.25, 0.6486], ["As", "4c", 0.1791, 0.25, 0.4069], ["As", "4c", 0.3337, 0.25, 0.7072], ["As", "4c", 0.3863, 0.25, 0.3304], ["O", "4c", 0.1389, 0.25, 0.61], ["O", "4c", 0.4051, 0.25, 0.5502], ["O", "8d", 0.0463, 0.5011, 0.8028], ["O", "8d", 0.1214, 0.0013, 0.3229], ["Br", "4c", 0.2156, 0.25, 0.0004]], "relaxed_in": "r²SCAN+rVV10", "starting_structure": "a measured one from the Crystallography Open Database"}, "ground_state": {"method": "r²SCAN+rVV10", "program": "dft", "energy_above_hull_meV_per_atom": 0, "magnetic_order": "none"}, "run_times": {"this_property": ["r²SCAN+rVV10 single point with band energies, 7 runs (48 atoms, 12 k-points): from 9 s (bands at 1 k-point) to 2.2 min (bands at 320 k-points) on 16 vCPUs (AMD EPYC), summing to 8.4 min.", "BoltzTraP2, band interpolation and Boltzmann transport (48 atoms, 12 bands, 486 irreducible k-points): 11 s on 4 vCPUs (Intel Xeon).", "Together these used 2.2 vCPU-hours."]}}